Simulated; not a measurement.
{"reaction": "HfCl3(OMe) → HfCl2(OMe) + Cl", "what": "Loss of Cl from trichloro(methoxo)hafnium as a radical, in the gas", "ligands": {"OMe": "methoxo"}, "about": "Each species is calculated as one uncharged molecule in vacuum, in its lowest form found, whatever its form in a real solid, liquid or vapour. Molecules are chosen to fill series, and some have never been made.", "series": ["Loss of Cl from MCl3(OMe) as a radical, in the gas", "Loss of Cl from HfCl3Z as a radical, in the gas", "Loss of Cl from HfClₙ(OMe)₄₋ₙ as a radical, in the gas"], "method": {"program": "The DFT code, in Gaussian basis sets, with all electrons and scalar relativity (X2C).", "structures": "Shapes, conformers and spins were searched with the learned potential OrbMol-v2. The lowest few of each spin were then relaxed in PBE0-D3(BJ), which also gave the harmonic vibrations. That used x2c-TZVPPall on C and H, and the energies' basis on other atoms.", "energies": "Single points on those structures, each with a search for lower electronic states, in x2c-TZVPPall (quadruple zeta from K on) with added diffuse functions, and with no counterpoise correction. Open shells are unrestricted, and so is a singlet where that lowers it. Each species has the spin that is lowest in ωB97M-V, which is the main method. ωB97M(2) is a double hybrid. Its second-order term can fail badly for a partly filled d shell, above all in the first row.", "CCSD(T)": "On restricted Hartree–Fock orbitals, in x2c-TZVPPall, plus MP2's change on going to x2c-QZVPPall with added diffuse functions. Hf to Hg instead have cc-pwCVTZ-PP and cc-pwCVQZ-PP, with core potentials. The valence is correlated, with any shells just under it, and the rest is frozen. It isn't extrapolated to a complete basis.", "thermal_terms": "An ideal gas at 1 bar, of rigid rotors with PBE0-D3(BJ)'s unscaled harmonic vibrations. The entropy of modes under about 100 cm⁻¹ is damped by Grimme's formula. Only one conformer counts, so entropies and free energies of floppy molecules are rough. All the methods share these terms, and the spin–orbit shift.", "charges_and_bond_orders": "Intrinsic charges and spin populations come from the DFT code's own form of intrinsic atomic orbitals, and bond orders are Wiberg–Mayer indices in similar orbitals.", "spin_orbit_coupling": "Its shift is that of self-consistent two-component PBE0, in a triple-zeta basis with spin–orbit core potentials on heavy atoms. A light degenerate radical has its first-order lowering instead, and a free F, Cl or Br atom has its hydride's shift plus that lowering (an atom's from the DFT code's built-in PBE atom)."}, "check_against_measurements": "This reaction counts as unchecked, as the check had too few cases like it. On 30 measured transition metals' bond enthalpies (nearly all to F, Cl or methyl, and none of them to Zr or Hf), ωB97M-V is off by a mean of 18 kJ/mol (4.8%), and passes the marks that were set beforehand.", "check_of_the_search": "Of 139 random reactions that were searched again, with 2.5 times the effort and other random starts, 0 of 263 species and 2 of 32 saddles came out over 4 kJ/mol lower. The largest fall in a barrier was 41 kJ/mol (13%). The reaction enthalpies moved by a mean of 0.1 kJ/mol (0.04%). That leaves out 1 whose repeat hadn't ended.", "products_less_reactants": {"enthalpy_at_298_K_kJ_per_mol": {"ωB97M-V": 511.3, "PBE0-D3(BJ)": 505.2, "r²SCAN-D4": 510.1, "ωB97M(2)": 508.8, "CCSD(T)": 508.0}, "agreement": "The 5 values agree on its sign. They span 6 kJ/mol, or 1% of ωB97M-V's.", "its_parts_kJ_per_mol": {"ωB97M-V electronic energy": 517.5, "spin–orbit shift": -3.9, "PBE0-D3(BJ) zero-point energy": -4.5, "heating to 298 K": 2.2}, "PBE0-D3(BJ)_entropy_at_298_K_J_per_mol_K": 150, "ωB97M-V_Gibbs_energy_at_1_bar_kJ_per_mol": {"298 K": 467, "500 K": 436, "700 K": 405}, "D3(BJ)_dispersion's_part_of_PBE0's_value_kJ_per_mol": 7.3}, "the_broken_bond_in_PBE0-D3(BJ)": {"ligand": "Cl", "distances_Å": {"Hf–Cl": 2.326}, "bond_order": 1.0, "relaxed_force_constant_N_per_m": 244, "ligand's_intrinsic_charge_e": -0.36, "ligand's_Bader_charge_e": -0.64, "electronic_energy_to_part_the_unrelaxed_fragments_kJ_per_mol": 536, "their_relaxation_afterwards_kJ_per_mol": {"the rest": -26, "the ligand": 0}}, "ceilings_on_the_rate": {"method": "A rough ceiling, as no path was searched: the equilibrium constant, times the rate at which the two products would rejoin if every collision of hard spheres 5 Å across did so, and at most kT/h. A barrier to rejoining, a change of spin or the need to line up makes the real rate lower, perhaps by powers of ten. It's the forward rate alone, in the high-pressure limit, so a small molecule at a reactor's pressure can be far slower, and a surface far faster. The rates aren't checked against measurements, and an error of 10 kJ/mol changes one 8-fold at 300 °C. The methods share their entropies, whose error can be tenfold too, and isn't in the spread.", "200 °C": {"log10_of_the_rate_per_s": {"ωB97M-V": -38.7, "PBE0-D3(BJ)": -38.1, "r²SCAN-D4": -38.6, "ωB97M(2)": -38.5, "CCSD(T)": -38.4}, "spread_across_methods_in_powers_of_ten": 0.7, "in_ωB97M-V": {"set_by": "the products' parting", "ΔH_kJ_per_mol": 511, "log10_of_the_prefactor_of_exp(−ΔH/RT)_per_s": 17.7}}, "300 °C": {"log10_of_the_rate_per_s": {"ωB97M-V": -28.9, "PBE0-D3(BJ)": -28.4, "r²SCAN-D4": -28.8, "ωB97M(2)": -28.7, "CCSD(T)": -28.6}, "spread_across_methods_in_powers_of_ten": 0.6, "in_ωB97M-V": {"set_by": "the products' parting", "ΔH_kJ_per_mol": 511, "log10_of_the_prefactor_of_exp(−ΔH/RT)_per_s": 17.7}}, "400 °C": {"log10_of_the_rate_per_s": {"ωB97M-V": -22.0, "PBE0-D3(BJ)": -21.5, "r²SCAN-D4": -21.9, "ωB97M(2)": -21.8, "CCSD(T)": -21.7}, "spread_across_methods_in_powers_of_ten": 0.5, "in_ωB97M-V": {"set_by": "the products' parting", "ΔH_kJ_per_mol": 511, "log10_of_the_prefactor_of_exp(−ΔH/RT)_per_s": 17.6}}}, "species": [{"species": "HfCl3(OMe)", "name": "trichloro(methoxo)hafnium", "formula": "CH3Cl3HfO", "spin": "singlet", "starts_relaxed": {"by the learned potential": 16, "by DFT, until clearly higher": 1}, "in_PBE0-D3(BJ)": {"bonds_to_the_centre": [{"ligand": "Cl", "count": 3, "distances_Å": {"Hf–Cl": 2.326}, "bond_order": 1.0, "relaxed_force_constant_N_per_m": 244, "ligand's_intrinsic_charge_e": -0.36}, {"ligand": "OMe", "count": 1, "distances_Å": {"Hf–O": 1.86}, "bond_order": 1.16, "relaxed_force_constant_N_per_m": 502, "ligand's_intrinsic_charge_e": -0.25}], "angles_degrees": {"Cl–Hf–Cl": [110, 111], "Cl–Hf–O": [108, 109]}, "centre's_charge_e": {"intrinsic": 1.33, "Bader": 2.5}, "dipole_moment_D": 3.25, "highest_filled_level_eV": -9.13, "orbital_gap_eV": 7.85, "zero_point_energy_kJ_per_mol": 118.8, "entropy_at_298_K_J_per_mol_K": 417, "strongest_harmonic_infrared_bands_[cm⁻¹,km/mol]": [[384, 181], [527, 33], [1232, 493], [3040, 66], [3121, 32]], "atoms_Å": "Hf 0.000 0.000 0.000; Cl 1.898 -0.433 -1.273; Cl -0.044 2.225 0.674; Cl -0.077 -1.409 1.849; C -2.625 -0.569 -1.841; O -1.499 -0.324 -1.052; H -3.245 0.328 -1.890; H -3.209 -1.384 -1.410; H -2.317 -0.846 -2.851"}}, {"species": "HfCl2(OMe)", "name": "dichloro(methoxo)hafnium", "formula": "CH3Cl2HfO", "spin": "doublet", "⟨S²⟩_in_ωB97M-V": 0.751, "starts_relaxed": {"by the learned potential": 24, "by DFT, until clearly higher": 5}, "in_PBE0-D3(BJ)": {"bonds_to_the_centre": [{"ligand": "Cl", "count": 2, "distances_Å": {"Hf–Cl": 2.333}, "bond_order": 0.98, "relaxed_force_constant_N_per_m": 231, "ligand's_intrinsic_charge_e": -0.39}, {"ligand": "OMe", "count": 1, "distances_Å": {"Hf–O": 1.868}, "bond_order": 1.15, "relaxed_force_constant_N_per_m": 479, "ligand's_intrinsic_charge_e": -0.28}], "angles_degrees": {"Cl–Hf–Cl": [124], "Cl–Hf–O": [118]}, "centre's_charge_e": {"intrinsic": 1.06, "Bader": 1.98}, "centre's_intrinsic_spin_population": 1.04, "dipole_moment_D": 3.16, "highest_filled_level_eV": -5.53, "orbital_gap_eV": 3.48, "zero_point_energy_kJ_per_mol": 114.3, "entropy_at_298_K_J_per_mol_K": 402, "strongest_harmonic_infrared_bands_[cm⁻¹,km/mol]": [[379, 95], [517, 34], [1230, 462], [3036, 72], [3115, 37]], "atoms_Å": "Hf 0.000 0.000 0.000; Cl -0.592 -0.459 -2.209; Cl -1.525 0.215 1.752; C 3.169 0.358 0.692; O 1.814 0.209 0.392; H 3.484 1.384 0.487; H 3.347 0.138 1.747; H 3.765 -0.323 0.081"}}, {"species": "Cl", "name": "chlorine atom", "formula": "Cl", "smiles": "[Cl]", "spin": "doublet", "⟨S²⟩_in_ωB97M-V": 0.752}], "run_times": ["search over shapes, conformers and spins, with the learned potential OrbMol-v2, 2 runs (8 to 9 atoms): 17 to 37 s each on 4 vCPUs (AMD EPYC).", "PBE0-D3(BJ) relaxations and vibrations, in the DFT code (9 atoms): 167 s on 8 vCPUs (AMD EPYC).", "single points in four functionals, with PBE0's charges and bond orders, in the DFT code (9 atoms): 55 s on 8 vCPUs (AMD EPYC).", "PBE0-D3(BJ) relaxations and vibrations, in the DFT code, 2 runs (1 to 8 atoms): 5 to 1,094 s each on 4 vCPUs (AMD EPYC, Intel Xeon).", "single points in four functionals, with PBE0's charges and bond orders, in the DFT code, 2 runs (1 to 8 atoms): 7 to 145 s each on 4 vCPUs (AMD EPYC, Intel Xeon).", "PBE0 single points without and with spin–orbit coupling, in the DFT code, 3 runs (2 to 9 atoms): 3 to 49 s each on 4 vCPUs (AMD EPYC).", "CCSD(T) in a triple-zeta basis, and MP2 in a quadruple-zeta one, in the DFT code, 2 runs (8 to 9 atoms): 101 to 307 s each on 16 vCPUs (AMD EPYC).", "CCSD(T) in a triple-zeta basis, and MP2 in a quadruple-zeta one, in the DFT code (1 atoms): 4 s on 4 vCPUs (AMD EPYC).", "PBE0-D3(BJ) single points of the two unrelaxed fragments, in the DFT code (8 atoms): 11 s on 4 vCPUs (AMD EPYC)."]}